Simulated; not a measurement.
{"formula": "CsLiThTe3", "space_group": "Cmcm", "property": "band gap", "method": {"name": "HSE06, without phonons or spin–orbit coupling, but for the values that name the coupling", "program": "dft", "known_error": "In our tests on 150 semiconductors to which it gave 1 to 4 eV, HSE06 missed the measured gap by 0.3 eV on average, and was up to about 1 eV too narrow in ionic ones."}, "notes": ["HSE06's band edges were sought on its k-mesh, at points where the ground state's bands lie at or near their edges, and where its own levels pointed to a narrower gap. So a place that symmetry doesn't fix is usually taken from those bands, and is only rough.", "The change that spin–orbit coupling makes to the gap is from HSE06 made self-consistent with it.", "In our tests on 16 gaps under 4 eV, HSE06 with the coupling was 0.2 eV narrower than measured on average, and it can be 1 eV narrower in an ionic crystal.", "Coordinates of k are in the reciprocal axes of the conventional cell."], "structure": {"cell": {"a": 4.593, "b": 16.233, "c": 11.976}, "sites": [["Cs", "4c", 0, 0.2579, 0.25], ["Li", "4c", 0, 0.5405, 0.25], ["Th", "4a", 0, 0, 0], ["Te", "4c", 0, 0.9451, 0.25], ["Te", "8f", 0, 0.3731, 0.5505]], "relaxed_in": "r²SCAN+rVV10", "starting_structure": "a calculated one from the Open Quantum Materials Database"}, "values": {"band_gap_eV": 2.31, "gap_type": "indirect", "valence_top_at": "Γ", "conduction_bottom_at": "zone-boundary point k = (0, 1, 0)", "least_direct_gap_eV": 2.36, "least_direct_gap_at": "near k = (0, 1, 0.14)", "band_gap_with_spin_orbit_eV": 2.05, "least_direct_gap_with_spin_orbit_eV": 2.17}, "ground_state": {"method": "r²SCAN+rVV10", "program": "dft", "energy_above_hull_meV_per_atom": 0, "band_gap_eV": 2.06, "band_gap_with_spin_orbit_eV": 1.84, "magnetic_order": "none"}, "run_times": {"this_property": ["HSE06 single point with band energies, 2 runs (12 atoms): 12 s (10 k-points, bands at 2 k-points) and 19 s (24 k-points, bands at 8 k-points) on 16 vCPUs.", "HSE06+SOC single point with band energies (12 atoms, 10 k-points, bands at 2 k-points): 76 s on 32 vCPUs (Intel Xeon).", "Together these used 49 vCPU-minutes."]}}